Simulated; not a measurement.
{"formula": "Rb2SnBr6", "space_group": "I4/m", "property": "Bader charges", "method": {"name": "r²SCAN+rVV10, with Bader's analysis of the density", "program": "our DFT code", "known_error": "In our tests on over 100 crystals, our DFT code's and VASP's mean charges of an element differed by 0.01 e in the median, and by about 0.3 e at most, in perchlorates, where our DFT code's match a calculation with all the electrons."}, "notes": ["A Bader charge is not an oxidation state: in a salt it's usually smaller, and in an alloy it also counts how the atoms share the space.", "Our own script averages the atoms' charges, and gives any maximum of the density on a bond between two like atoms of a non-metal or metalloid to those atoms.", "The values leave out spin–orbit coupling.", "The remaining notes are on the crystal's structure and ground state.", "The gap of a halide in r²SCAN+rVV10 is typically 25 to 35% too narrow, by our tests."], "structure": {"cell": {"a": 7.461, "c": 10.667}, "sites": [["Rb", "4d", 0, 0.5, 0.25], ["Sn", "2a", 0, 0, 0], ["Br", "4e", 0, 0, 0.2454], ["Br", "8h", 0.2314, 0.263, 0]], "relaxed_in": "r²SCAN+rVV10", "starting_structure": "a calculated one from the Open Quantum Materials Database"}, "values": {"mean_charges_e": {"Rb": 0.87, "Sn": 1.8, "Br": -0.59}, "mean_basin_volumes_Å3": {"Rb": 29.1, "Sn": 14.3, "Br": 37.4}}, "ground_state": {"method": "r²SCAN+rVV10", "program": "our DFT code", "energy_above_hull_meV_per_atom": 0, "magnetic_order": "none"}, "run_times": {"this_property": ["Our DFT code, r²SCAN+rVV10 single point with Bader charges (9 atoms, 5×5×5 k-mesh): 18 s on 4 vCPUs (Intel Xeon)."]}}